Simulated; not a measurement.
{"formula": "Y3Ag2Zn4", "space_group": "C2/m", "property": "relaxed structure and formation energy", "method": {"name": "r²SCAN", "program": "dft", "known_error": "On alloys and other crystals with few anions or none in our tests, it missed measured formation enthalpies by 0.05 eV per atom and volumes by 1.5% on average. Its competing phases and elements may have used any of our builds. Put on one zero, their energies agreed within 0.13 meV per atom in nine of ten, but about one magnetic run in fifty ended in another state."}, "notes": ["A learned potential took the relaxation's first steps, and DFT finished it. No distortion of lower symmetry was looked for, except any that an order of spins or orbitals brings, so the crystal may be unstable against one.", "The hull is built from a list of measured and predicted phases of these elements, in the same method. Most of those were relaxed by a learned potential and then loosely by DFT, which in a few left the potential's cell as it was.", "In our tests the cohesive energies of 22 transition metals missed by 0.4 eV per atom on average, and a compound carries its elements' errors in proportion.", "The states at the Fermi level are averaged over about 0.1 eV.", "A label such as Y1 counts that element's sites, in the structure's order.", "The formation energy is relative to hcp Y (ferromagnetic in r²SCAN, unlike the real metal; the moments lower that metal by about 40 meV per Y atom), fcc Ag and hcp Zn.", "Our list of phases has no other structure of this formula, so none was compared."], "values": {"formation_energy_eV_per_atom": -0.374, "energy_above_hull_meV_per_atom": 33, "cohesive_energy_eV_per_atom": 3.04, "band_gap_eV": 0.0, "states_at_fermi_level_per_eV_per_atom": 0.7, "unenhanced_sommerfeld_coefficient_mJ_per_K2_per_mol_of_atoms": 1.66, "density_g_per_cm3": 6.63, "volume_Å3_per_atom": 20.71, "magnetic_order": "none", "dimensions_of_bonding": 3, "is_polar": false, "nearest_neighbours_Å": {"Zn–Zn": 2.51, "Ag–Zn": 2.63, "Y–Zn": 3.1}, "neighbours": {"Y1": "8 Zn (2 at 3.10, 2 at 3.13 and 4 at 3.19 Å), 4 Ag at 3.11 Å and 2 Y at 3.51 Å", "Y2": "8 Zn at 3.11 to 3.21 Å, 4 Ag (2 at 3.14, 1 at 3.15 and 1 at 3.19 Å) and 2 Y at 3.51 and 3.58 Å", "Ag": "3 Zn (2 at 2.63 and 1 at 2.65 Å) and 6 Y at 3.11 to 3.19 Å", "Zn1": "1 Zn at 2.51 Å, 2 Ag at 2.63 Å and 6 Y at 3.11 to 3.21 Å", "Zn2": "2 Zn at 2.55 Å, 1 Ag at 2.65 Å and 6 Y at 3.10 to 3.19 Å"}, "lowest_mixture_of_other_formulas": [{"formula": "YZn2", "space_group": "Imma", "share_of_atoms": 0.667, "formation_energy_eV_per_atom": -0.453, "structure_is_by_analogy": true}, {"formula": "YAg2", "space_group": "I4/mmm", "share_of_atoms": 0.333, "formation_energy_eV_per_atom": -0.315, "structure_is_from": "the Materials Project"}], "energy_above_that_mixture_meV_per_atom": 33}, "structure": {"cell": {"a": 10.579, "b": 4.494, "c": 8.561, "beta": 113.65}, "sites": [["Y", "2a", 0, 0, 0], ["Y", "4i", 0.3294, 0, 0.3351], ["Ag", "4i", 0.3929, 0, 0.727], ["Zn", "4i", 0.0448, 0, 0.3848], ["Zn", "4i", 0.2727, 0, 0.9459]], "relaxed_in": "r²SCAN", "before_relaxation": {"source": "a calculated one from the Alexandria database", "space_group": "C2/m", "cell": {"a": 10.645, "b": 4.524, "c": 8.683, "beta": 114.58}, "sites": [["Y", "2a", 0, 0, 0], ["Y", "4i", 0.3311, 0, 0.3335], ["Ag", "4i", 0.3902, 0, 0.7253], ["Zn", "4i", 0.047, 0, 0.3864], ["Zn", "4i", 0.2729, 0, 0.9449]]}}, "notes_on_the_results": {"notes": ["No lower state came from starting with parallel or opposed spins."]}, "run_times": {"relaxation_and_ground_state": ["The learned potential PET-MAD, first guess at the structure, which DFT may not use (9 atoms): 19 s on 4 vCPUs (AMD EPYC).", "r²SCAN single point, 3 runs (9 atoms): from 12 s (192 k-points, light settings) to 20 s (60 k-points, spin-polarised) on 4 vCPUs (AMD EPYC), summing to 46 s.", "r²SCAN single point, 9 runs: from 5 s (9 atoms, 192 k-points, spin-polarised, light settings) to 21 s (18 atoms, 96 k-points, spin-polarised, light settings) on 16 vCPUs (AMD EPYC), summing to 1.8 min.", "r²SCAN relaxation, 2 runs (9 atoms): 14 s (480 k-points, 4 steps) and 17 s (192 k-points, 6 steps) on 16 vCPUs (AMD EPYC).", "r²SCAN single point with band energies (9 atoms, 240 k-points, bands at 314 k-points): 15 s on 16 vCPUs (AMD EPYC).", "Together these used 46 vCPU-minutes."]}}